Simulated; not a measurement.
{"formula": "KSnVCl6", "space_group": "P312", "property": "phonon spectrum", "method": {"name": "harmonic phonons by finite displacements in r²SCAN+U+rVV10", "program": "Our DFT code for the forces and phonopy 4.13 for the interpolation, with our own scripts for the force constants and sums", "known_error": "In our tests of r²SCAN, 11 of 136 crystals with a measured structure had an imaginary mode, and in 7 crystals whose lowest mode was at 20i to 73i cm⁻¹, VASP's lay within 9 cm⁻¹ of it."}, "notes": ["The force constants are from frozen waves at 4 distinct wavevectors, on a superlattice that is at least 12 Å across.", "The LO–TO splitting is from Born charges and ε∞ found by perturbation theory in our DFT code with PBEsol+U, on the crystal as relaxed in PBEsol+U, with a U of 2.4 eV on V, so the longitudinal modes and the highest frequency are less sure than the rest.", "The optical frequencies at Γ are without the shift of the longitudinal modes.", "The zone's boundary is listed only where a wave doubles the cell.", "The dispersion's lines are in the reciprocal axes of the conventional cell, and run from Γ up to the wave that doubles the primitive cell. A point with * is interpolated, which is least sure for the lowest branches, and can make a real mode imaginary. At ζ = 0 the longitudinal modes have their shift for that direction.", "A negative frequency is an imaginary one.", "The values leave out spin–orbit coupling.", "The remaining notes are on the crystal's structure and ground state.", "In our tests on five chlorides and bromides, the gap in r²SCAN with a U was up to 1.5 eV too narrow.", "r²SCAN+U+rVV10 can choose the wrong magnetic order, or give one to a crystal that really has none."], "caution": "Some of these results are doubtful; see the notes after them.", "structure": {"cell": {"a": 6.876, "c": 6.323}, "sites": [["K", "1a", 0, 0, 0], ["Sn", "1d", "1/3", "2/3", 0.5], ["V", "1f", "2/3", "1/3", 0.5], ["Cl", "6l", 0.3874, 0.0443, 0.7209]], "relaxed_in": "r²SCAN+U+rVV10 (U = 1 eV on V)", "starting_structure": "a calculated one from the Alexandria database"}, "values": {"has_imaginary_modes": true, "most_imaginary_frequency_cm-1": -48, "most_imaginary_at": "Γ", "highest_frequency_cm-1": 329, "optical_frequencies_at_gamma_cm-1": [-48, 45, 45, 74, 74, 86, 113, 113, 117, 117, 117, 135, 167, 167, 180, 186, 186, 205, 211, 211, 274, 287, 292, 292], "highest_longitudinal_frequency_at_gamma_cm-1": 322, "frequencies_at_zone_boundary_cm-1": {"M": [-29, 5, 30, 52, 66, 72, 74, 94, 99, 107, 113, 120, 125, 139, 140, 147, 166, 173, 196, 198, 209, 216, 224, 273, 283, 295, 329], "L": [-25, 15, 30, 45, 69, 69, 84, 87, 94, 105, 114, 117, 124, 143, 145, 150, 164, 170, 189, 200, 212, 220, 228, 272, 291, 297, 311], "A": [-25, 34, 34, 39, 39, 47, 76, 76, 100, 104, 104, 109, 120, 120, 134, 171, 171, 180, 182, 182, 206, 217, 217, 277, 290, 290, 315]}, "dispersion_cm-1": {"(ζ, 0, 0)": {"ζ = 0": [-48, 0, 0, 0, 45, 61, 74, 86, 107, 113, 117, 117, 117, 135, 162, 167, 172, 180, 186, 191, 205, 211, 211, 274, 287, 292, 322], "ζ = 1/4*": [-37, 14, 23, 46, 55, 68, 74, 87, 92, 112, 117, 119, 122, 132, 153, 156, 169, 176, 194, 197, 208, 213, 216, 273, 285, 294, 326], "ζ = 1/2": [-29, 5, 30, 52, 66, 72, 74, 94, 99, 107, 113, 120, 125, 139, 140, 147, 166, 173, 196, 198, 209, 216, 224, 273, 283, 295, 329]}, "(ζ, ζ, 0)": {"ζ = 0": [-48, 0, 0, 0, 45, 61, 74, 86, 107, 113, 117, 117, 117, 135, 162, 167, 172, 180, 186, 191, 205, 211, 211, 274, 287, 292, 322], "ζ = 1/3*": [-18, 18, 18, 59, 61, 65, 83, 94, 107, 113, 117, 120, 124, 134, 137, 152, 158, 178, 186, 203, 209, 216, 218, 272, 286, 314, 314], "ζ = 1/2": [-29, 5, 30, 52, 66, 72, 74, 94, 99, 107, 113, 120, 125, 139, 140, 147, 166, 173, 196, 198, 209, 216, 224, 273, 283, 295, 329]}, "(0, 0, ζ)": {"ζ = 0": [-46, 0, 0, 0, 45, 45, 74, 74, 86, 113, 113, 117, 117, 117, 152, 167, 167, 180, 186, 186, 205, 211, 211, 274, 292, 292, 313], "ζ = 1/4*": [-36, 22, 24, 32, 42, 43, 73, 77, 90, 105, 112, 114, 117, 121, 145, 168, 170, 179, 181, 186, 206, 214, 215, 276, 291, 292, 314], "ζ = 1/2": [-25, 34, 34, 39, 39, 47, 76, 76, 100, 104, 104, 109, 120, 120, 134, 171, 171, 180, 182, 182, 206, 217, 217, 277, 290, 290, 315]}}, "density_of_states": {"bin_width_cm-1": 20, "percent_of_modes": [3, 5, 5, 8, 8, 11, 9, 7, 8, 6, 10, 3, 0, 4, 7, 3, 1], "percent_imaginary": 3.5}, "mean_frequency_cm-1": null, "zero_point_energy_meV_per_atom": null, "vibrational_entropy_J_per_K_mol_atoms": null, "isochoric_heat_capacity_J_per_K_mol_atoms": null}, "ground_state": {"method": "r²SCAN+U+rVV10", "program": "our DFT code", "energy_above_hull_meV_per_atom": 69, "magnetic_order": "ferromagnetic", "kind_of_order_is_decided_in_this_method": false}, "notes_on_the_results": {"notes": ["There are imaginary modes at 4 of the 4 wavevectors that were calculated. The lowest calculated mode is 48i cm⁻¹ at Γ. It has 83% of its kinetic energy on Cl. Cl moves furthest. So the crystal would distort at 0 K, unless zero-point motion prevents it. Heat can make such a structure stable, which harmonic phonons can't show.", "The sums over the modes don't count as values, since they need every mode to be real. With every imaginary mode, which is 3.5% of all, taken as a real one of the same size, the sums over the zone give a mean frequency of 146 cm⁻¹, a zero-point energy of 27.2 meV per atom, and at 298 K an entropy of 40.1 and a heat capacity of 23.6 J/(K·mol of atoms). The lowest gap in the spectrum runs from 228 to 270 cm⁻¹.", "The forces are those of its calculated ferromagnetic order at 0 K.", "The remaining notes are on the crystal's structure and ground state.", "The magnetic order is undecided, since the lowest states are too close to rank with confidence.", "The gap depends on the order: in r²SCAN+U+rVV10 and on the same k-points, another state, with opposed spins and no net moment, has a gap that is 0.07 eV wider."]}, "run_times": {"this_property": ["Our DFT code, r²SCAN+U+rVV10 single point, 47 runs (spin-polarised): from 11 s (9 atoms, 288 k-points) to 3.1 min (18 atoms, 144 k-points) on 16 vCPUs, summing to 60 min.", "Our DFT code, PBEsol+U single point, 6 runs (9 atoms, spin-polarised): from 10 s (3×3×3 k-mesh, light settings) to 38 s (192 k-points) on 4 vCPUs (Intel Xeon), summing to 2.1 min.", "Our DFT code, PBEsol+U search for the lowest filling of the orbitals, 2 runs (9 atoms, 12 k-points, spin-polarised, light settings): 9 to 31 s each on 4 vCPUs (Intel Xeon).", "Our DFT code, PBEsol+U relaxation (9 atoms, 81 k-points, spin-polarised, 6 steps): 50 s on 4 vCPUs (Intel Xeon).", "Our DFT code, PBEsol+U single point with band energies, 2 runs (9 atoms, 150 k-points, spin-polarised): 10 s (bands at 68 k-points) and 10 s (bands at 63 k-points) on 16 vCPUs (AMD EPYC).", "Our DFT code, PBEsol+U single point with band energies (9 atoms, 150 k-points, bands at 33 k-points, spin-polarised): 39 s on 4 vCPUs (Intel Xeon).", "Our DFT code, PBEsol+U DFPT permittivity and Born charges with their ground state (9 atoms, 150 k-points, 6×6×6 k-mesh for the field's response in a reduced basis, 576-point k-mesh for the sum of the electric susceptibility, spin-polarised): 4.6 min on 16 vCPUs (Intel Xeon).", "phonopy, phonon spectrum and thermal properties from given force constants (9 atoms): 3 s on 4 vCPUs (AMD EPYC).", "phonopy, phonon density of states from given force constants (9 atoms): 2 s on 4 vCPUs (AMD EPYC).", "phonopy, phonon dispersion from given force constants (9 atoms): 2 s on 4 vCPUs (AMD EPYC).", "Together these used 18 vCPU-hours."]}}